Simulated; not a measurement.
{"formula": "MnRhPt2", "space_group": "P4/mmm", "property": "optical response and colour of a metal", "method": {"name": "r²SCAN", "program": "dft", "known_error": "In our tests on 21 metals, its reflectance near 633 nm missed the measured one by 4 percentage points in the median, but by 19 to 28 in copper, TiN and AuAl₂, and in an earlier test by 38 in VN."}, "notes": ["The spectrum is that of independent particles, without local fields or spin–orbit coupling. The free electrons' damping isn't calculated, but taken as 0.1 eV. The transitions between bands are smeared by 0.1 eV, and their lifetimes, which would smooth peaks and dips, are left out.", "A reflectance is a flat surface's at normal incidence, and the colour is that of its mirror reflection in daylight. They and ε are means over polarisations. The film is free-standing and has that mean ε, and the sunlight is AM1.5G. The sphere is far smaller than the wavelength, and a value for a range is a mean over photon energy.", "These are the figures of the magnetic order that is given, and can change much with that order. The plasma energy and colour can be far off if the moments are false.", "The lowest plasmon is taken as the first energy at which ε₁ rises through zero with an ε₂ under 2, or under 5 if that zero is sharp.", "The remaining notes are on the crystal's structure and ground state.", "r²SCAN can give a metal moments that are too large, or that the real one lacks, and can choose the wrong order."], "structure": {"cell": {"a": 3.858, "c": 3.909}, "sites": [["Mn", "1a", 0, 0, 0], ["Rh", "1c", 0.5, 0.5, 0], ["Pt", "2e", 0, 0.5, 0.5]], "relaxed_in": "r²SCAN", "starting_structure": "a calculated one from the Open Quantum Materials Database"}, "values": {"unscreened_plasma_energy_of_free_electrons_eV": 5.09, "least_unscreened_plasma_energy_over_polarisations_eV": 4.46, "polarisation_of_plasmon_and_onset": "across c", "lowest_plasmon_eV": null, "interband_onset_eV": null, "reflectance_percent": {"450 nm": 63, "550 nm": 64, "633 nm": 63, "650 nm": 64}, "permittivity_at_633_nm": {"ε1": -7.7, "ε2": 25}, "interband_ε2": {"0.5 eV": 150, "0.75 eV": 80, "1 eV": 56, "1.25 eV": 39, "1.5 eV": 30, "2 eV": 25, "3 eV": 17, "5 eV": 5.2}, "plasmonic_quality_−ε1/ε2_at_633_nm": 0.31, "colour_CIELAB": {"L*": 84, "a*": -1, "b*": 1, "C*": 2}, "sunlight_absorbed_by_an_opaque_piece_percent": 29, "daylight_through_a_10_nm_film_percent": 16, "width_of_hyperbolic_range_eV": 0.0, "absorption_of_a_small_sphere_in_water_um2_per_um3": {"400 to 700 nm": 12, "700 to 1350 nm": 3.3}, "mean_interband_ε2_from_800_to_2500_nm": 62}, "ground_state": {"method": "r²SCAN", "program": "dft", "energy_above_hull_meV_per_atom": 10, "magnetic_order": "antiferromagnetic"}, "notes_on_the_results": {"notes": ["The free electrons' plasma energy is 5.09 eV (5.4 across c and 4.5 along c). The plasmon is given for light polarised across c, where the crystal conducts best. That polarisation's ε₁ first rises through zero at 8.57 eV, but with an ε₂ of 3.0 that is too damped to count as a plasmon. With such a loss a zero counts only if its width is under a fifth of its energy, and this one's width is 7.45 eV. That polarisation has no plasmon up to 24 eV.", "For light polarised across c, the ε₂ of the transitions between bands is already over 1 at 0.3 eV, the lowest energy that is looked at, so no onset is given.", "At 633 nm, depending on the polarisation, it reflects 65% across c and 61% along c, a contrast of 4 points.", "The absorption of a small sphere of it in water has no strong, clear peak between 0.5 and 5 eV, but rises to 98 μm² per μm³ by 5 eV. The sphere's plasmon needs ε₁ near −3.5 and a small ε₂.", "From 7.61 eV to 8 eV, the highest that is looked at, ε₁ is negative for one polarisation and positive for another. But to count as hyperbolic it has to be larger in size than ε₂ in both, and no such range is 0.05 eV wide. Within that stretch it comes nearest at 7.88 eV, where ε is −0.27 + 3.3i across c and 0.29 + 3.5i along c."]}, "run_times": {"this_property": ["r²SCAN single point with independent-particle optics (8 atoms, 810 k-points, 405-point k-mesh for the optics, 147 bands, k·p interpolation between the k-points, spin-polarised): 3.7 min on 4 vCPUs (AMD EPYC)."]}}